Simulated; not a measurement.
{"material": "amorphous Si₀.₇Zr₀.₃O₂ on GaN", "family": "amorphous insulators on GaN and silicon carbide", "design": {"channel": "GaN", "host": "Si", "guest": "Zr", "share": 0.3, "nitrogen": 0}, "what": "one cell of amorphous Si₀.₇Zr₀.₃O₂", "formula": "Zr11O74Si26", "method": "Quenched from the melt with the learned potential PET-MAD, which also gave the vibrations, and relaxed with its cell in r²SCAN (our DFT code). The gap with vibrations is from one snapshot, so its difference from the gap at rest is noisy. A gap is at Γ. It passes over one filled level for every 20 anions, and up to as many empty ones that are spread over fewer than ten atoms. The optical permittivity is from r²SCAN in VASP.", "check_against_measurements": {"summary": "Barriers for holes were compared with 18 photoemission values from three groups, mostly of simple oxides on GaN. A change of insulator within one group's values was 0.63 eV off, against 1.03 eV for predicting no change, but among the metal oxides alone it was hardly better than predicting no change. Barriers for electrons failed the same check (1.6 eV off, no better than no change), and oxynitrides, the interface's own dipole and the other properties are unchecked.", "properties": {"barrier for holes": {"bar": "missed, with an error in a change of 0.63 eV, where 0.5 was allowed and predicting no change gives 1.03", "least_change_taken_as_resolved": "0.65 eV"}}, "failed": {"barrier for electrons": "an error in a change of 1.63 eV, against a bar of 0.50 and 1.60 for predicting no change"}}, "known_limit": "Against 12 measured cases on GaN and SiC, ten of this method's conduction edges were within about 0.8 eV, as often high as low. MgO's was about 3 eV too low, and that of an oxide of Al and Ti 1.5 eV too high. So a change in the barrier for electrons between insulators was no better than predicting none.", "caveats": ["By our own rule, a cell is partly crystallised if its cations' strongest Bragg peak is over half a perfect crystal's. Glassy ones have 0.15 to 0.4 of it, and some lie between.", "The hybrid's gaps of these glasses can miss those of real films by about 2 eV either way. Silica's is 9.9 eV against a measured 8.9 (Afanas'ev and Stesmans, 2000), and MgO's barriers on GaN are 2.3 eV for holes and 0.1 for electrons, against a measured 1.2 and 2.8 (Supardan and colleagues, 2019)."], "quench_ps": 13.8, "partly_crystallised": false, "density_g_cm3": 2.912, "optical_permittivity_zz": 2.628, "gap_ev": {"r2scan": 5.01, "hse06": 6.169, "dielectric_dependent_pbe0": 8.273, "dielectric_dependent_pbe0_with_vibrations": 8.154}, "cations": {"Si": {"anions_around": 4.0, "median_bond_angstrom": 1.621}, "Zr": {"anions_around": 5.636, "median_bond_angstrom": 2.048}}, "largest_force_left_ev_angstrom": 0.028, "structure_from_learned_potential": {"lattice_angstrom": [[11.835, 0.0, 0.0], [0.0, 11.835, 0.0], [0.0, 0.0, 11.835]], "sites_fractional": [["O", 0.8034, 0.3637, 0.8829], ["Si", 0.9319, 0.7582, 0.7898], ["O", 0.8785, 0.8726, 0.1627], ["O", 0.0626, 0.5513, 0.4728], ["Si", 0.0012, 0.5629, 0.1266], ["O", 0.0543, 0.5433, 0.2501], ["Si", 0.5133, 0.9986, 0.6527], ["O", 0.0077, 0.8781, 0.4867], ["O", 0.1632, 0.0351, 0.3604], ["Si", 0.1565, 0.1104, 0.8564], ["O", 0.6857, 0.3721, 0.4168], ["O", 0.5904, 0.4102, 0.9629], ["O", 0.5687, 0.4825, 0.5762], ["Zr", 0.9006, 0.4938, 0.8931], ["O", 0.8025, 0.8894, 0.4898], ["O", 0.7613, 0.0651, 0.2101], ["O", 0.5792, 0.2023, 0.0748], ["Zr", 0.3756, 0.7099, 0.3253], ["Si", 0.1954, 0.9274, 0.2828], ["O", 0.2493, 0.1857, 0.7945], ["O", 0.6121, 0.0147, 0.7465], ["Si", 0.9146, 0.0872, 0.744], ["Si", 0.7508, 0.6247, 0.1159], ["O", 0.8827, 0.6308, 0.1503], ["Zr", 0.6503, 0.7969, 0.4804], ["O", 0.385, 0.8419, 0.8977], ["O", 0.9909, 0.46, 0.7635], ["O", 0.1212, 0.1848, 0.9681], ["Si", 0.3116, 0.9024, 0.8004], ["Si", 0.8609, 0.1571, 0.2244], ["O", 0.2137, 0.6098, 0.6306], ["O", 0.5157, 0.7409, 0.3961], ["O", 0.5821, 0.2219, 0.835], ["O", 0.1964, 0.6433, 0.8586], ["O", 0.2317, 0.417, 0.5095], ["Zr", 0.656, 0.3655, 0.8158], ["O", 0.9178, 0.0367, 0.6172], ["Zr", 0.9151, 0.8502, 0.3434], ["O", 0.0403, 0.7067, 0.7248], ["Si", 0.9095, 0.9076, 0.5764], ["O", 0.9849, 0.463, 0.039], ["Si", 0.9791, 0.5648, 0.3655], ["Si", 0.5574, 0.076, 0.0303], ["O", 0.6274, 0.5635, 0.7706], ["O", 0.4803, 0.3056, 0.477], ["O", 0.0776, 0.6572, 0.0571], ["O", 0.8209, 0.276, 0.2774], ["Zr", 0.356, 0.9258, 0.0467], ["Si", 0.5234, 0.3263, 0.0464], ["O", 0.4016, 0.3077, 0.9855], ["O", 0.1248, 0.1804, 0.192], ["O", 0.8453, 0.6563, 0.826], ["O", 0.283, 0.8443, 0.3451], ["Si", 0.0922, 0.1448, 0.3212], ["O", 0.8841, 0.3082, 0.4944], ["O", 0.8256, 0.018, 0.8217], ["O", 0.5159, 0.6556, 0.9766], ["O", 0.199, 0.8155, 0.0201], ["O", 0.6994, 0.7484, 0.0819], ["O", 0.9243, 0.6901, 0.3658], ["O", 0.2774, 0.6114, 0.4161], ["O", 0.3935, 0.9744, 0.7176], ["O", 0.2305, 0.9902, 0.8778], ["Si", 0.1742, 0.6923, 0.7315], ["O", 0.518, 0.495, 0.3624], ["O", 0.438, 0.0697, 0.9597], ["Si", 0.5504, 0.5021, 0.2311], ["Si", 0.4244, 0.6631, 0.0732], ["Si", 0.4201, 0.234, 0.5773], ["O", 0.4548, 0.5946, 0.1914], ["O", 0.2903, 0.209, 0.542], ["O", 0.238, 0.8146, 0.7258], ["O", 0.6883, 0.8369, 0.8508], ["O", 0.0416, 0.0745, 0.7936], ["O", 0.5346, 0.9752, 0.1238], ["Si", 0.5637, 0.4104, 0.4606], ["Zr", 0.6639, 0.6789, 0.8954], ["Si", 0.6992, 0.973, 0.8419], ["Zr", 0.4073, 0.2169, 0.8457], ["O", 0.7161, 0.8362, 0.3128], ["O", 0.7515, 0.5637, 0.9934], ["O", 0.4037, 0.7831, 0.1388], ["O", 0.8741, 0.4787, 0.3603], ["O", 0.0866, 0.2886, 0.6178], ["O", 0.4279, 0.2999, 0.6968], ["O", 0.7658, 0.445, 0.6633], ["O", 0.6738, 0.5559, 0.2062], ["O", 0.5561, 0.8997, 0.5698], ["O", 0.6988, 0.6624, 0.5738], ["Si", 0.1973, 0.5488, 0.5075], ["Si", 0.198, 0.6823, 0.9885], ["Si", 0.1808, 0.2892, 0.5212], ["Zr", 0.9324, 0.3456, 0.6516], ["O", 0.2592, 0.976, 0.1706], ["O", 0.078, 0.8593, 0.2482], ["O", 0.5225, 0.3859, 0.1697], ["O", 0.9244, 0.1848, 0.1041], ["O", 0.6686, 0.0217, 0.9687], ["O", 0.4906, 0.1154, 0.586], ["Si", 0.674, 0.5454, 0.6393], ["Si", 0.8182, 0.3561, 0.3885], ["O", 0.047, 0.0102, 0.0576], ["O", 0.9578, 0.1029, 0.3119], ["Si", 0.0541, 0.1449, 0.0799], ["O", 0.301, 0.6124, 0.0432], ["Zr", 0.7069, 0.9091, 0.1665], ["Zr", 0.0213, 0.853, 0.066], ["O", 0.8738, 0.2152, 0.7343], ["O", 0.88, 0.835, 0.6892], ["O", 0.9663, 0.8202, 0.9076], ["O", 0.1201, 0.2485, 0.4034]]}, "structure_after_r2scan": {"lattice_angstrom": [[11.702, -0.047, 0.205], [-0.047, 12.1, -0.052], [0.205, -0.052, 11.755]], "sites_fractional": [["O", 0.8088, 0.3743, 0.8639], ["Si", 0.936, 0.7632, 0.7869], ["O", 0.8811, 0.8621, 0.1606], ["O", 0.0618, 0.5463, 0.4738], ["Si", 0.9951, 0.5643, 0.1262], ["O", 0.0529, 0.5426, 0.2462], ["Si", 0.5144, 0.0047, 0.6534], ["O", 0.0145, 0.875, 0.4782], ["O", 0.1631, 0.0392, 0.3553], ["Si", 0.1642, 0.0949, 0.8489], ["O", 0.6817, 0.383, 0.4165], ["O", 0.5927, 0.406, 0.9792], ["O", 0.5624, 0.4894, 0.582], ["Zr", 0.9034, 0.5049, 0.8858], ["O", 0.808, 0.8846, 0.4889], ["O", 0.7679, 0.0602, 0.2079], ["O", 0.5733, 0.2011, 0.0832], ["Zr", 0.3728, 0.7179, 0.3285], ["Si", 0.1953, 0.9296, 0.2817], ["O", 0.2638, 0.1629, 0.7854], ["O", 0.6101, 0.0181, 0.7496], ["Si", 0.9234, 0.0841, 0.7379], ["Si", 0.7425, 0.6203, 0.1156], ["O", 0.8723, 0.6223, 0.157], ["Zr", 0.6491, 0.8006, 0.4811], ["O", 0.3949, 0.8394, 0.8954], ["O", 0.9922, 0.4703, 0.7524], ["O", 0.1269, 0.1737, 0.9586], ["Si", 0.3165, 0.8905, 0.7987], ["Si", 0.8624, 0.1574, 0.2252], ["O", 0.2155, 0.5977, 0.6325], ["O", 0.5127, 0.7438, 0.402], ["O", 0.5843, 0.2364, 0.8268], ["O", 0.1902, 0.6346, 0.8616], ["O", 0.2367, 0.4183, 0.4974], ["Zr", 0.6514, 0.3819, 0.8219], ["O", 0.9235, 0.0356, 0.6089], ["Zr", 0.9181, 0.8372, 0.3418], ["O", 0.0437, 0.7055, 0.7224], ["Si", 0.916, 0.9078, 0.5714], ["O", 0.9842, 0.4709, 0.0312], ["Si", 0.9794, 0.5589, 0.3673], ["Si", 0.5584, 0.0773, 0.0346], ["O", 0.6229, 0.5715, 0.7758], ["O", 0.4832, 0.3068, 0.4863], ["O", 0.0702, 0.6629, 0.0604], ["O", 0.8137, 0.2702, 0.2824], ["Zr", 0.3656, 0.9203, 0.0453], ["Si", 0.5171, 0.3223, 0.0573], ["O", 0.3989, 0.3019, 0.9913], ["O", 0.1329, 0.1798, 0.1844], ["O", 0.8444, 0.6662, 0.8251], ["O", 0.2812, 0.8509, 0.347], ["Si", 0.0966, 0.1479, 0.3157], ["O", 0.8695, 0.3022, 0.5022], ["O", 0.8292, 0.0161, 0.8143], ["O", 0.5154, 0.6503, 0.9805], ["O", 0.2037, 0.81, 0.0174], ["O", 0.6964, 0.7444, 0.0854], ["O", 0.9232, 0.6811, 0.371], ["O", 0.2724, 0.6173, 0.4149], ["O", 0.3955, 0.9584, 0.7093], ["O", 0.2304, 0.9756, 0.8746], ["Si", 0.1767, 0.6819, 0.7328], ["O", 0.5069, 0.4955, 0.3705], ["O", 0.4414, 0.0685, 0.9618], ["Si", 0.5361, 0.499, 0.2367], ["Si", 0.4205, 0.659, 0.0782], ["Si", 0.4143, 0.241, 0.5868], ["O", 0.4437, 0.5923, 0.1976], ["O", 0.2874, 0.2154, 0.5429], ["O", 0.2484, 0.7975, 0.7279], ["O", 0.685, 0.8454, 0.8569], ["O", 0.0503, 0.0621, 0.7839], ["O", 0.5382, 0.9724, 0.1226], ["Si", 0.5583, 0.416, 0.4668], ["Zr", 0.6649, 0.688, 0.8976], ["Si", 0.6999, 0.9782, 0.8413], ["Zr", 0.4112, 0.2176, 0.847], ["O", 0.7166, 0.8352, 0.3138], ["O", 0.7482, 0.5664, 0.9887], ["O", 0.4042, 0.7795, 0.1411], ["O", 0.8791, 0.4682, 0.3638], ["O", 0.0822, 0.3, 0.6112], ["O", 0.4166, 0.311, 0.7046], ["O", 0.7623, 0.457, 0.6608], ["O", 0.6609, 0.5507, 0.2035], ["O", 0.5654, 0.9196, 0.5591], ["O", 0.692, 0.6696, 0.5772], ["Si", 0.1972, 0.5455, 0.5057], ["Si", 0.1951, 0.6789, 0.9905], ["Si", 0.1811, 0.2948, 0.5147], ["Zr", 0.9249, 0.3472, 0.656], ["O", 0.2604, 0.9723, 0.1652], ["O", 0.0792, 0.86, 0.2464], ["O", 0.5049, 0.3823, 0.1811], ["O", 0.9291, 0.189, 0.1039], ["O", 0.6732, 0.0346, 0.9665], ["O", 0.4828, 0.1253, 0.6068], ["Si", 0.6687, 0.5533, 0.6411], ["Si", 0.8139, 0.352, 0.393], ["O", 0.0443, 0.0116, 0.0613], ["O", 0.9606, 0.1109, 0.3104], ["Si", 0.0583, 0.1439, 0.0761], ["O", 0.2958, 0.6114, 0.0471], ["Zr", 0.7122, 0.9063, 0.1676], ["Zr", 0.0279, 0.8562, 0.0612], ["O", 0.8897, 0.2109, 0.739], ["O", 0.8885, 0.838, 0.6863], ["O", 0.9716, 0.8239, 0.9044], ["O", 0.1257, 0.2507, 0.3966]]}, "run_times": ["r²SCAN and HSE06 on the channel's crystal in our DFT code (4 atoms): 11 s on 16 vCPUs (Intel Xeon).", "melt, quench and vibrations of the glass with PET-MAD, 6 runs (111 atoms): 1,100 to 2,789 s each on 4 vCPUs (AMD EPYC, Intel Xeon).", "r²SCAN relaxation of the glass in our DFT code, 6 runs (111 atoms): 137 to 367 s each on 16 vCPUs (AMD EPYC, Intel Xeon).", "levels of the glass in our DFT code, once with HSE06 and twice with dielectric-dependent PBE0, 6 runs (111 atoms): 236 to 490 s each on 16 vCPUs (AMD EPYC, Intel Xeon).", "melt and quench of the insulator on the channel with PET-MAD, 10 runs (297 atoms): 1,369 to 2,384 s each on 16 vCPUs (AMD EPYC, Intel Xeon).", "r²SCAN relaxation of the stack in our DFT code, 10 runs (387 atoms): 359 to 660 s each on 16 vCPUs (AMD EPYC, Intel Xeon)."]}